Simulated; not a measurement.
{"formula": "Na5AuAs2", "space_group": "R-3m", "property": "relaxed structure and formation energy", "method": {"name": "r²SCAN", "program": "dft", "known_error": "On compounds other than oxides and halides in our tests, it missed measured formation enthalpies by 0.06 eV per atom and volumes by 1.6% on average. Its competing phases and elements may have used any of our builds. Put on one zero, their energies agreed within 0.13 meV per atom in nine of ten, but about one magnetic run in fifty ended in another state."}, "notes": ["A learned potential took the relaxation's first steps, and DFT finished it. No distortion of lower symmetry was looked for, except any that an order of spins or orbitals brings, so the crystal may be unstable against one.", "The values with spin–orbit coupling rest on a further run, with no atom moved. All the others leave it out.", "The hull is built from a list of measured and predicted phases of these elements, in the same method. Most of those were relaxed by a learned potential and then loosely by DFT, which in a few left the potential's cell as it was.", "In our tests the cohesive energies of 22 transition metals missed by 0.4 eV per atom on average, and a compound carries its elements' errors in proportion.", "A label such as Na1 counts that element's sites, in the structure's order.", "The formation energy is relative to bcc Na, fcc Au and black As (not its usual form).", "With spin–orbit coupling a gap in r²SCAN is usually too narrow, so it needn't be nearer the real one than the gap without."], "caution": "Some of these results are doubtful; see the notes after them.", "values": {"formation_energy_eV_per_atom": -0.571, "energy_above_hull_meV_per_atom": 0, "cohesive_energy_eV_per_atom": 2.39, "band_gap_eV": 0.7, "gap_is_direct": false, "least_direct_gap_eV": 1.24, "density_g_per_cm3": 4.12, "volume_Å3_per_atom": 23.25, "magnetic_order": "none", "formation_energy_with_spin_orbit_eV_per_atom": -0.571, "band_gap_with_spin_orbit_eV": 0.56, "least_direct_gap_with_spin_orbit_eV": 1.17, "dimensions_of_bonding": 3, "is_polar": false, "nearest_neighbours_Å": {"Au–As": 2.48, "Na–As": 2.93, "Na–Au": 3.1, "Na–Na": 3.15}, "neighbours": {"Na1": "8 Na (2 at 3.15 and 6 at 3.18 Å) and 6 As at 3.41 Å", "Na2": "3 Au at 3.10 Å, 7 Na (1 at 3.15, 3 at 3.43 and 3 at 3.66 Å) and 3 As at 3.20 Å", "Na3": "4 As (3 at 2.93 and 1 at 3.11 Å) and 6 Na (3 at 3.18 and 3 at 3.43 Å)", "Au": "2 As at 2.48 Å (180° apart) and 6 Na at 3.10 Å", "As": "1 Au at 2.48 Å and 10 Na at 2.93 to 3.41 Å"}, "lowest_mixture_of_other_formulas": [{"formula": "Na3As", "space_group": "P6_3/mmc", "share_of_atoms": 0.5, "formation_energy_eV_per_atom": -0.551, "structure_is_from": "the Materials Project"}, {"formula": "Na2AuAs", "space_group": "Cmcm", "share_of_atoms": 0.5, "formation_energy_eV_per_atom": -0.589, "structure_is_from": "the Materials Project"}], "energy_above_that_mixture_meV_per_atom": -1}, "structure": {"cell": {"a": 5.017, "c": 25.604}, "sites": [["Na", "3a", 0, 0, 0], ["Na", "6c", 0, 0, 0.1231], ["Na", "6c", 0, 0, 0.2817], ["Au", "3b", 0, 0, 0.5], ["As", "6c", 0, 0, 0.4033]], "relaxed_in": "r²SCAN", "before_relaxation": {"source": "a guess, made by putting other elements into another crystal's structure, and relaxing or resizing it with learned potentials", "space_group": "R-3m", "cell": {"a": 5.022, "c": 25.551}, "sites": [["Na", "3a", 0, 0, 0], ["Na", "6c", 0, 0, 0.1234], ["Na", "6c", 0, 0, 0.2821], ["Au", "3b", 0, 0, 0.5], ["As", "6c", 0, 0, 0.4028]]}}, "notes_on_the_results": {"notes": ["With a gap as narrow as this crystal's, r²SCAN can put the wrong valley lowest, as it does in Ge.", "Through its 6 As, Na1 shares faces with 8 Na, edges with 6 Na, and corners with 18 Na (Na–As–Na 127 to 139°). Through its 3 As, Na2 shares a face with 1 Na, edges with 3 Na, and corners with 18 Na (Na–As–Na 103 to 164°). Through its 4 As, Na3 shares faces with 3 Na, edges with 6 Na, and corners with 15 Na (Na–As–Na 115 to 164°). That count leaves out Au.", "Another structure of this formula, one built by analogy with a form of K₅AuAs₂, in space group P6_3/mmc, lies 3 meV per atom above the crystal, which counts as a tie, and its volume is about 7% larger.", "The relaxed crystal is itself among the listed phases, one built by analogy with a form of Na₅AuSb₂.", "No moments survive from a start with parallel spins.", "The band gap is indirect, from the zone-boundary point k = (0, 0, 1.5) to a point near k = (0.49, 0, 0.75). The least direct gap lies at a point near k = (0, 0.52, 0.26). Here k is in the reciprocal axes of the conventional cell.", "At its size, the gap in r²SCAN is typically 20 to 40% too narrow, by our tests, and can be under half the real one."]}, "run_times": {"relaxation_and_ground_state": ["The learned potential PET-MAD, first guess at the structure, which DFT may not use (8 atoms): 10 s on 4 vCPUs (AMD EPYC).", "r²SCAN single point, 4 runs (8 atoms): from 6 s (49 k-points, spin-polarised) to 12 s (256 k-points) on 4 vCPUs (Intel Xeon), summing to 36 s.", "r²SCAN relaxation (8 atoms, 108 k-points, 5 steps): 11 s on 4 vCPUs (Intel Xeon).", "r²SCAN single point with band energies, 3 runs (8 atoms, 108 k-points): from 7 s (bands at 11 k-points) to 17 s (bands at 89 k-points) on 4 vCPUs (Intel Xeon), summing to 35 s.", "r²SCAN+SOC single point with band energies (8 atoms, 64 k-points, bands at 10 k-points): 15 s on 4 vCPUs (Intel Xeon).", "r²SCAN+SOC single point with band energies (8 atoms, 64 k-points, with a search for the band edges over many further k-points): 6 s on 16 vCPUs (Intel Xeon).", "Together these used 8.7 vCPU-minutes."]}}